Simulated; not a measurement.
{"formula": "ZrSe2", "space_group": "R-3m", "property": "infrared spectrum", "method": {"name": "r²SCAN+rVV10, from the harmonic vibrations at Γ and the Born charges, with the response to a field in r²SCAN", "program": "dft", "known_error": "In our tests of r²SCAN on 200 measured infrared and Raman lines of 41 crystals, half of the frequencies were within 1.6% and nine in ten within 7%, soft ones worst, but no intensity was compared with a measurement."}, "notes": ["By symmetry, the optical modes are A1g + Eg, seen in Raman spectra alone; and A2u + Eu, seen in infrared spectra alone.", "Only a few kinds of bond are examined in naming a mode's motion, so it may also stretch others.", "The lines are at their harmonic, transverse frequencies. Stability away from Γ wasn't calculated. Intensities are areas, averaged over directions and for a mole of the formula as it's written. A relative one has the largest as 100, and is null where symmetry forbids the line. Brackets give the direction of the field that is absorbed. Only the main shares of the kinetic energy are given."], "caution": "The crystal's structure or ground state is in some doubt; see the notes after the results.", "structure": {"cell": {"a": 3.792, "c": 19.047}, "sites": [["Zr", "3a", 0, 0, 0], ["Se", "6c", 0, 0, 0.2511]], "relaxed_in": "r²SCAN+rVV10", "starting_structure": "a calculated one from the Alexandria database"}, "values": {"infrared_active_lines": 2, "strongest_line_cm-1": 110, "its_intensity_km_per_mol": 1747, "total_intensity_km_per_mol": 1803, "highest_polar_longitudinal_frequency_cm-1": 263, "lines": [{"frequency_cm-1": 110, "symmetry": "Eu (⊥ c)", "relative_intensity": 100, "raman_active": false, "kinetic_energy": "Zr 63%, Se 37%", "motion": "stretches Zr–Se"}, {"frequency_cm-1": 148, "symmetry": "Eg", "relative_intensity": null, "raman_active": true, "kinetic_energy": "Se 100%"}, {"frequency_cm-1": 195, "symmetry": "A1g", "relative_intensity": null, "raman_active": true, "kinetic_energy": "Se 100%"}, {"frequency_cm-1": 250, "symmetry": "A2u (∥ c)", "relative_intensity": 3, "raman_active": false, "kinetic_energy": "Zr 63%, Se 37%", "motion": "stretches Zr–Se"}]}, "ground_state": {"method": "r²SCAN+rVV10", "program": "dft", "energy_above_hull_meV_per_atom": 10, "magnetic_order": "none"}, "notes_on_the_results": {"notes": ["The Born charges, as means over directions and each element's atoms, are 5.41 for Zr and −2.70 for Se. A line's dipole needn't follow from the mean Born charges, since their principal values run from 1.83 to 7.20 for Zr and from −3.60 to −0.92 for Se.", "The remaining notes are on the crystal's structure and ground state.", "The crystal lies 10 meV per atom above another structure of this formula, one from the Materials Project in space group P-3m1.", "At its size, the gap in r²SCAN+rVV10 is typically 20 to 40% too narrow, by our tests, and can be under half the real one."]}, "run_times": {"this_property": ["r²SCAN+rVV10 finite-difference Γ-point phonons with their ground state (3 atoms, 256 k-points): 9 s on 16 vCPUs (AMD EPYC).", "r²SCAN DFPT permittivity and Born charges with their ground state (3 atoms, 256 k-points, 864-point k-mesh for the density and further k-points of its own for the field's response): 36 s on 4 vCPUs (AMD EPYC).", "Together these used 4.8 vCPU-minutes."]}}